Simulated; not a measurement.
{"formula": "Rb2PbCl2F4", "space_group": "I4/mmm", "property": "effective masses", "method": {"name": "r²SCAN+rVV10 without spin–orbit coupling or phonons, as the bare bands' conductivity masses, averaged over each edge's carriers at 300 K", "program": "The DFT code and BoltzTraP2 26.3.1", "known_error": "We have no test on bands as narrow as its holes', whose masses depend strongly on the functional, and whose real carriers often hop as small polarons, while in our tests the electrons' masses of 12 semiconductors were 8% off HSE06's."}, "notes": ["A carrier's mass is the harmonic mean over directions.", "The distance to the next band is the least at one k-point, among the states within 0.1 eV of the edge.", "Spin–orbit coupling on its heavy atoms can change the masses markedly.", "Spin–orbit coupling splits a degenerate valence top, and can make the holes' density-of-states mass lighter.", "Coordinates of k are in the reciprocal axes of the conventional cell.", "The remaining notes are on the crystal's structure and ground state.", "The gap of a halide in r²SCAN+rVV10 is typically 25 to 35% too narrow, by our tests."], "values": {"electron_mass_mₑ": 0.96, "electron_masses_by_direction_mₑ": {"in the ab plane": 1.2, "along c": 0.66}, "electron_density_of_states_mass_mₑ": 0.96, "effective_density_of_conduction_states_at_300_K_per_cm3": 2.4e+19, "conduction_bottom_at": "Γ", "distance_to_the_next_conduction_band_eV": 3.82, "hole_mass_mₑ": 16, "hole_masses_by_direction_mₑ": {"in the ab plane": 30, "along c": 8.6}, "hole_density_of_states_mass_mₑ": 23, "effective_density_of_valence_states_at_300_K_per_cm3": 2.7e+21, "valence_top_at": "zone-boundary point k = (0, 0, 1)", "distance_to_the_next_valence_band_eV": 0.0}, "structure": {"cell": {"a": 7.202, "c": 9.139}, "sites": [["Rb", "4d", 0, 0.5, 0.25], ["Pb", "2a", 0, 0, 0], ["Cl", "4e", 0, 0, 0.2741], ["F", "8i", 0.2892, 0, 0]], "relaxed_in": "r²SCAN+rVV10", "starting_structure": "a calculated one, made by putting other elements into a structure from the Materials Project or the Crystallography Open Database and relaxing it with the learned potential PET-OMat"}, "ground_state": {"method": "r²SCAN+rVV10", "program": "dft", "energy_above_hull_meV_per_atom": 34, "magnetic_order": "none"}, "notes_on_the_results": {"notes": ["Two bands meet at the valence top, to within 5 meV."]}, "run_times": {"this_property": ["r²SCAN+rVV10 single point with band energies, 2 runs (9 atoms, 75 k-points): 10 s (bands at 30 k-points) and 19 s (bands at 56 k-points) on 4 vCPUs (Intel Xeon).", "r²SCAN+rVV10 single point with band energies, 3 runs (9 atoms, 75 k-points): from 4 s (bands at 320 k-points) to 10 s (bands at 164 k-points) on 16 vCPUs, summing to 21 s.", "BoltzTraP2, band interpolation and Boltzmann transport (9 atoms, 6 bands, 210 irreducible k-points): 5 s on 4 vCPUs (Intel Xeon).", "Together these used 7.9 vCPU-minutes."]}}